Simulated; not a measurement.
{"property": "capture of carriers at a defect's level", "host": "α-Al₂O₃", "formula": "Al2O3", "space_group": "R-3c", "defect": "Ru on a site of Al", "symbol": "Ru_Al", "level": "(-3/-4)", "series": ["Capture at the levels of Ru_Al in α-Al₂O₃", "Capture at the (-3/-4) level of Ru_Al in α-Al₂O₃, alone and with a neighbouring defect", "Capture at the (-3/-4) level of defects on a site of Al in α-Al₂O₃", "Capture at the (-3/-4) level of Ru on a cation's site, in several hosts"], "method": "Every value is calculated by DFT, and not measured, in our plane-wave PAW DFT code. Each is under its method's name: the screened hybrid HSE06; DD-r²SCAN, which is r²SCAN with a share of 1/ε∞ = 0.322 of unscreened exact exchange; the middle-range hybrid HISS; or plain r²SCAN, whose gap is too narrow. The cell has 190 sites, on r²SCAN's lattice, with one mean-value k-point and smooth cutoffs centred on 510 eV (HSE06 and HISS) and 540 eV (DD-r²SCAN and r²SCAN). Each charge's start came from a search of many sites, shapes and spins in r²SCAN and HSE06. HSE06 relaxed those starts. To find two states that a downhill path joins, one charge's structure is then given the other charge and relaxed. Each method relaxed both states at those spins, and followed each along the line through the minima, with closed shells kept unpolarised. Lower electronic states were searched for at both minima's structures, and not at the other points. The points take a looser SCF tolerance than the default, which moved a test's energy by under 0.2 meV. Where the carrier leaves its orbital on the defect, the difference of the two curves is extended as a straight line. Levels have Kumagai and Oba's correction (Phys. Rev. B 89, 195205), and count from that method's own band edges. The ions beyond the cell are added, as a second vibration that a point charge displaces, to the relaxation energies, Huang–Rhys factors, light, barriers and cross-sections. Cross-sections follow Alkauskas, Yan and Van de Walle (Phys. Rev. B 90, 075202), on each method's anharmonic curves. All take HSE06's electron–phonon coupling with the bands within 26 meV of the edge, uncorrected for the cell's charge, and a point charge's Sommerfeld factor at HSE06's harmonic mean mass. That analysis is by our own code. There is no spin–orbit coupling, dispersion term, vibrational entropy or narrowing of the gap by vibrations.", "lab_check": {"result": "This kind missed most of the marks that were set before it was compared with measurements. Only its levels passed. The figures are HSE06's, mostly for Si, Ge and GaN, and no gate oxide or silicon nitride was checked.", "levels": "Passed in HSE06 and DD-r²SCAN, and missed in the other two. 55 of 57 were found, and missed by 0.13 eV on average (10% of the gap), and by up to 0.67. DD-r²SCAN's missed by 0.13, HISS's by 0.18 and r²SCAN's by 0.28. Differences within a host missed by 0.14 eV, which is 90% of their mean size, though those over 0.2 eV had the right sign in 93% of pairs. The only three in oxides (Ga₂O₃ and ZnO) were all about 0.4 eV too shallow (34 to 71% of their depth). HSE06's gaps of GaN and AlN are 8% too narrow, and the other hybrids' 5 to 16% too wide. Oxides' gaps may be further off.", "relaxation_energies": "Missed. 20 were too large by 0.17 eV on average (53% of the measured mean), as an offset and not a factor, and the other hybrids' were larger still. In GaN about 0.07 eV of that comes from how the measured ones are defined. Changes within a host were good to 28%, and those over 0.1 eV had the right sign in 96% of pairs. Ten phonon energies were 37% too low, largely as they leave out the ions beyond the cell.", "light": "Missed. All 16 energies were too low, by 0.45 eV on average (17%; DD-r²SCAN's missed by 12% and HISS's by 11%) and by up to 1.3 in ZnO, though changes over 0.2 eV within a host all had the right sign. Ten widths in GaN were within 11% on average, but their order was unreliable.", "cross_sections": "Missed badly. 30 of 44 got a value. The 16 that release under three times their relaxation energy were off by a median factor of 10, and by up to 10⁵. The other 14 were off by a median factor of about 6,000, and by up to 10¹⁰ or more, nearly all too low, as were all 7 at attractive centres.", "barriers": "Missed. The cross-sections' own had a value for only 11, which missed by 0.02 eV on average, or as much as their size. Of the 16 classical barriers on the curves, 8 were under 0.1 eV, and the rest were 0.12 to 2.3 eV. So a high barrier or a small cross-section here doesn't show that the real capture is slow."}, "known_error": "A random sample, of 69 levels of 25 defects, was repeated in HSE06 in a cell about twice as large, at one k-point. In gaps over 2 eV the levels moved by 0.3% of the gap on average, the relaxation energies by 1.5% of their mean and the barriers by 5% of theirs. In narrower gaps those were 1.3%, 7% and 27%, the last mostly in a few cases. Cross-sections typically moved under twofold, but at worst by over 10⁵ (in Ge). By the later, fuller set of those repeats, about one in nine distances between the minima, and one in seven Huang–Rhys factors, moved by 10% or more. Searching 26 crossings in all coordinates changed their barriers by about 20% of their mean, and lowered 5 by over 0.1 eV. In a small cell, VASP's HSE06 repeated 172 sums of the two relaxation energies to 0.3% of their mean in the wider gaps, and to 0.5% in the narrower. In one more it ended in another electronic state, and was 55% higher. A barrier that rests on an extended curve is rough. Searching 47 defects again, with three times the random moves, found a state that was over 0.1 eV lower at 5 of their 154 stable charges (3%), all in oxides.", "definitions": "Q is the mass-weighted distance along the straight line from the higher charge's minimum (x = 0) to the lower's (x = 1). A charge's relaxation energy is its energy at the other's structure above its own minimum. Its phonon energy is from the cell's curvature along Q about that minimum, and its Huang–Rhys factor counts the phonons in its relaxation. A barrier on the curves is the least classical energy at which the two states meet, with the carrier at its band's edge. Tunnelling or a crossing off the line can make a real activation energy far lower, and a repulsive centre's field adds to it. Marcus's is (released − λ)²/4λ, for the mean relaxation energy λ, where the two are within twofold. A capture is inverted if it releases more than the final charge's relaxation energy. Light's energies are vertical ones, between the level and that band's edge. They're given where they lie in the gap and both charges keep the carrier on the defect, and don't show that it glows. A width is at half height, for a Gaussian. It takes one vibration along the line for all those in the cell, and so is narrower than they would give wherever soft and stiff ones both take part. A cross-section is for direct capture by many phonons alone, into one final structure, and is the coefficient over √(3kT/m), with the density-of-states mass. It leaves out capture through excited or hydrogen-like states, other vibrations, Auger capture and light, so a real one can be far larger. The carrier is taken to be in its band, though many oxides trap holes by themselves. A host's atom between the sites, with an empty site beside it, has sometimes just swung aside by about 1 Å, with its bonds whole. A small v is a vacancy.", "notes_with_values_in_HSE06_unless_they_name_another_method": ["Some of these results are doubtful; see the notes after them."], "band_gap_eV": {"HSE06": 8.11, "DD-r²SCAN": 10.15, "HISS": 9.45, "r²SCAN": 7.15}, "level_above_valence_band_eV": {"HSE06": 7.82, "DD-r²SCAN": 9.3, "HISS": 8.85, "r²SCAN": 6.95}, "distance_between_the_minima_u½Å": {"HSE06": 9.25, "DD-r²SCAN": 9.47, "HISS": 9.33, "r²SCAN": 9.26}, "longest_move_of_an_atom_Å": {"HSE06": 1.19, "DD-r²SCAN": 1.19, "HISS": 1.19, "r²SCAN": 1.2}, "part_of_each_relaxation_energy_from_ions_beyond_the_cell_eV": 0.39, "states": [{"charge": -3, "net_spin_μB": 2, "structure_in_HSE06": "One Al lies between the sites, with 3 O at 1.78 Å and 1 Ru at 2.29 Å. One Ru lies 0.38 Å from a 6-fold site of Al, with 6 O at 2.11 to 2.44 Å and 1 Al at 2.29 Å. A 6-fold site of Al is empty, 1.18 Å from the Al and 3.47 Å from the Ru. Those two atoms are 2.29 Å apart.", "relaxation_energy_eV": {"HSE06": 2.97, "DD-r²SCAN": 3.29, "HISS": 3.25, "r²SCAN": 2.84}, "phonon_energy_meV": {"HSE06": 40, "DD-r²SCAN": 41, "HISS": 41, "r²SCAN": 40}, "Huang_Rhys_factor": {"HSE06": 68.0, "DD-r²SCAN": 74.0, "HISS": 73.0, "r²SCAN": 65.0}}, {"charge": -4, "net_spin_μB": 1, "structure_in_HSE06": "One O lies between the sites, with 3 Al at 1.77 to 2.04 Å, 1 Ru at 1.99 Å and 1 O at 2.18 Å. One Ru lies 0.88 Å from a 6-fold site of Al, with 4 O at 1.99 to 2.39 Å and 3 Al at 2.30 to 2.55 Å. A 4-fold site of O is empty, 1.24 Å from the O and 1.15 Å from the Ru. Those two atoms are 1.99 Å apart. Of the host's other atoms, these have drawn together: Al–Al from 3.22 to 2.67 Å. Of the host's other atoms, these have drawn apart: O–Al from 1.97 to 2.92 Å, Al–O from 1.97 to 2.91 Å and Al–O from 1.97 to 2.73 Å.", "relaxation_is_a_rough_one_from_an_extended_curve_in": "HSE06, DD-r²SCAN and r²SCAN", "relaxation_energy_eV": {"HSE06": 2.53, "DD-r²SCAN": 2.47, "HISS": 2.38, "r²SCAN": 3.0}, "phonon_energy_meV": {"HSE06": 47, "DD-r²SCAN": 51, "HISS": 50, "r²SCAN": 47}, "Huang_Rhys_factor": {"HSE06": 49.0, "DD-r²SCAN": 45.0, "HISS": 43.0, "r²SCAN": 59.0}}], "electron_capture": {"reaction": "Ru_Al(-3) + e⁻ → Ru_Al(-4)", "centre": "repulsive", "energy_released_eV": {"HSE06": 0.29, "DD-r²SCAN": 0.85, "HISS": 0.6, "r²SCAN": 0.2}, "Marcus's_barrier_eV": {"HSE06": 0.55, "DD-r²SCAN": 0.36, "HISS": 0.44, "r²SCAN": 0.63}, "absorbed_light_that_frees_the_carrier_eV": {"HSE06": 3.26, "DD-r²SCAN": 4.14, "HISS": 3.85, "r²SCAN": 3.04}, "doubts_on_the_cross_section": "A point charge overstates the repulsion of so heavy or weakly screened a carrier.", "direct_multiphonon_cross_section_at_300_K_cm²": {"HSE06": "under 1e-24", "DD-r²SCAN": "under 1e-24", "HISS": "under 1e-24", "r²SCAN": "under 1e-24"}, "in_HSE06": {"coupling_eV_per_u½Å": 0.0066, "coupling_taken_at": "Ru_Al(-4)", "Sommerfeld_factor_at_300_K": 7.3e-06}}, "hole_capture": {"reaction": "Ru_Al(-4) + h⁺ → Ru_Al(-3)", "centre": "attractive", "energy_released_eV": {"HSE06": 7.82, "DD-r²SCAN": 9.3, "HISS": 8.85, "r²SCAN": 6.95}, "barrier_on_the_curves_eV": {"HSE06": "over 2.5", "DD-r²SCAN": "over 2.5", "HISS": "over 2.5", "r²SCAN": "over 2.5"}, "Marcus's_barrier_eV": {"HSE06": 2.34, "DD-r²SCAN": "over 2.5", "HISS": "over 2.5", "r²SCAN": 1.39}, "emitted_light_eV": {"HSE06": 4.85, "DD-r²SCAN": 6.01, "HISS": 5.59, "r²SCAN": 4.11}, "its_width_at_0_K_eV": {"HSE06": 0.56, "DD-r²SCAN": 0.56, "HISS": 0.56, "r²SCAN": 0.55}, "doubts_on_the_cross_section": "An attractive centre often captures much faster through its hydrogen-like states.", "direct_multiphonon_cross_section_at_300_K_cm²": {"HSE06": "under 1e-24", "DD-r²SCAN": "under 1e-24", "HISS": "under 1e-24", "r²SCAN": "under 1e-24"}, "in_HSE06": {"coupling_eV_per_u½Å": 0.021, "coupling_taken_at": "Ru_Al(-4)", "Sommerfeld_factor_at_300_K": 61.0}}, "agreement_between_methods": {"the_level_lies": {"in the gap's upper half": "HSE06, DD-r²SCAN, HISS and r²SCAN"}, "the_lower_barrier_on_the_curves_is": {"the electron's": "HSE06, DD-r²SCAN, HISS and r²SCAN"}, "the_electron's_capture_is": {"not inverted": "HSE06, DD-r²SCAN, HISS and r²SCAN"}, "the_hole's_capture_is": {"inverted": "HSE06, DD-r²SCAN, HISS and r²SCAN"}, "range_of_λ_among_the_hybrids_as_percent_of_its_mean": 5}, "atoms_in_HSE06": {"orbital_that_takes_the_carrier": "By Löwdin's projections at x = 0.5 and one k-point, which can make like atoms differ, it has 84% on Ru1 (mostly d) and 6% on O9 (mostly p), and 0% on the half of the atoms that is furthest from the defect.", "bonds_and_near_distances_that_change_most_Å_from_-3_to_-4": ["Al3–O9 3.453 → 1.888", "Al2–O9 1.829 → 2.943", "O10–Ru1 2.439 → 2.941", "Al3–O12 1.991 → 2.435", "O11–Ru1 2.439 → 2.874", "Al3–O13 1.945 → 2.352"], "columns": "atom | place at x = 0, in Å from the defect's middle | move to x = 1, in Å | moments at x = 0 and 1, in μB | Bader charges likewise", "nearest_atoms": ["Ru1 | 0.00 0.00 -1.92 | 0.53 -0.30 0.23 | 1.65 0.77 | -0.03 -0.79", "Al1 | 0.00 0.00 0.37 | 0.07 -0.11 0.19 | -0.02 0.00 | 2.46 2.47", "O1 | -0.95 1.47 0.69 | 0.03 -0.07 -0.02 | -0.01 0.00 | -1.75 -1.74", "O3 | 1.75 0.09 0.69 | 0.06 0.12 0.17 | -0.01 0.00 | -1.75 -1.76", "O4 | 0.77 -1.33 2.96 | -0.02 0.03 -0.05 | 0.00 0.00 | -1.71 -1.71", "O5 | 0.77 1.33 2.96 | -0.01 0.03 0.03 | 0.00 0.00 | -1.71 -1.71", "O6 | -1.54 0.00 2.96 | -0.02 0.02 0.01 | 0.00 0.00 | -1.71 -1.71", "O8 | -2.05 -0.14 -1.42 | 0.21 -0.02 0.00 | 0.05 0.04 | -1.67 -1.68", "O9 | 1.14 -1.71 -1.42 | -0.63 -0.48 -0.89 | 0.05 0.00 | -1.67 -1.59", "O10 | -0.76 1.38 -3.78 | 0.00 -0.02 0.03 | 0.04 0.00 | -1.70 -1.71", "O11 | -0.81 -1.35 -3.78 | -0.19 0.10 -0.15 | 0.04 0.00 | -1.70 -1.71", "Al2 | 2.45 -1.47 -0.17 | -0.10 0.19 -0.03 | 0.00 0.01 | 2.58 2.50", "Al3 | 0.00 -2.76 -4.51 | 0.07 0.12 0.42 | 0.00 0.00 | 2.58 2.58", "O12 | -1.47 -2.79 -5.85 | -0.06 0.00 -0.06 | 0.00 0.00 | -1.73 -1.72", "O13 | 0.73 -4.02 -5.79 | 0.00 -0.03 -0.05 | 0.00 0.00 | -1.73 -1.72"]}, "curves_in_HSE06": {"columns": "x | Q in u½Å | the cell's energy in eV above its own minimum, of Ru_Al(-3) | of Ru_Al(-4). Brackets mark a point that the curve leaves out, as one charge's electrons are changing their state there or before it, and a dash one that wasn't obtained.", "points": ["-0.33 | -3.04 | 2.639 | (4.025)", "-0.25 | -2.35 | 1.434 | (2.875)", "-0.18 | -1.63 | 0.630 | (2.103)", "-0.10 | -0.96 | 0.201 | (1.691)", "0.00 | 0.00 | 0.000 | (1.501)", "0.10 | 0.92 | 0.139 | (1.635)", "0.20 | 1.85 | 0.473 | 1.992", "0.30 | 2.77 | 0.880 | 2.056", "0.40 | 3.70 | 1.258 | 2.023", "0.50 | 4.62 | 1.547 | 1.838", "0.60 | 5.55 | 1.743 | 1.488", "0.70 | 6.47 | 1.878 | 1.024", "0.80 | 7.40 | 2.007 | 0.547", "0.90 | 8.32 | 2.204 | 0.163", "1.00 | 9.25 | 2.575 | 0.000", "1.10 | 10.15 | 3.275 | 0.223", "1.15 | 10.68 | 3.961 | 0.639", "1.22 | 11.26 | 5.060 | 1.453", "1.27 | 11.78 | 6.525 | 2.667"]}, "repeats": {"HSE06_in_80_sites_at_one_k_point": {"level_above_valence_band_eV": 8.21, "distance_u½Å": 9.2, "relaxation_energies_eV": [2.97, 2.5], "barriers_eV": {"electron": 1.77, "hole": "over 2.5"}}}, "host_crystal": {"primitive_cell_Å": ["-4.7596 0.0000 0.0000", "2.3798 -4.1219 0.0000", "-2.3798 1.3740 4.3321"], "supercell_matrix": [[-2, -3, -1], [0, 2, -1], [3, 0, -1]], "nearest_image_Å": 12.7, "means_over_directions_in_r²SCAN": {"optical_permittivity": 3.1, "static_permittivity": 10.1, "mean_longitudinal_optical_phonon_meV": 108}, "masses_of_one_band_and_valley_in_HSE06": {"electron": {"density_of_states": 0.38, "harmonic_mean": 0.38}, "hole": {"density_of_states": 2.1, "harmonic_mean": 0.9}}}, "notes_on_the_results": {"notes_with_values_in_HSE06_unless_they_name_another_method": ["This Ru_Al(-3) lies 0.02 eV above the lowest that was found at that charge. The level between the two charges' lowest states is at 7.85 eV from the valence band's edge.", "Ru_Al(-3) is never the lowest charge (a negative U), by at least 0.17 eV: -1 and -5 are equal at 7.77 eV from the valence band's edge.", "Ru_Al(-4) is never the lowest charge (a negative U), by at least 0.24 eV: -1 and -5 are equal at 7.77 eV from the valence band's edge.", "At the other charge's structure Ru_Al(-4) has a lower electronic state than the one whose values are given: by 0.28 eV in HISS (net spin 3 μB).", "In HSE06, DD-r²SCAN, HISS and r²SCAN the charge correction of Ru_Al(-4) is large or fits poorly, so the level is less sure.", "In HSE06, DD-r²SCAN and HISS a curve has a hump between the minima, so the straight line is a poor path, and its barriers, phonon energies and cross-sections may be far off.", "In r²SCAN an atom moves by over 0.6 Å, so one straight vibration describes the change only roughly."]}, "run_times": ["HSE06 relaxation and search for lower electronic states in our DFT code, 3 runs (190 atoms): 20 to 29 s each on one H200.", "HSE06 in our DFT code: both charges' relaxations, the points of both curves, and the searches for lower electronic states (190 atoms): 338 s on one H200.", "HSE06 relaxation of the perfect supercell, and band edges in the primitive cell, in our DFT code, 2 runs (80 to 190 atoms): 9 to 22 s each on one H200.", "HSE06 electron–phonon couplings with the band edges in our DFT code (190 atoms): 85 s on one H200.", "DD-r²SCAN in our DFT code: both charges' relaxations, the points of both curves, and the searches for lower electronic states (190 atoms): 516 s on one H200.", "DD-r²SCAN relaxation of the perfect supercell, and band edges in the primitive cell, in our DFT code (190 atoms): 14 s on one H200.", "HISS in our DFT code: both charges' relaxations, the points of both curves, and the searches for lower electronic states (190 atoms): 419 s on one H200.", "HISS relaxation of the perfect supercell, and band edges in the primitive cell, in our DFT code (190 atoms): 28 s on one H200.", "r²SCAN in our DFT code: both charges' relaxations, the points of both curves, and the searches for lower electronic states (190 atoms): 1,310 s on 32 vCPUs (Intel Xeon).", "r²SCAN relaxation of the perfect supercell, and band edges in the primitive cell, in our DFT code (190 atoms): 12 s on 32 vCPUs (AMD EPYC).", "HSE06 in our DFT code: both charges' relaxations, the points of both curves, and the searches for lower electronic states (80 atoms): 152 s on one H100."]}